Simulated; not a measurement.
{"material": "amorphous P₂Si₂O₉ on Ge", "family": "amorphous insulators on silicon, germanium and other cubic channels", "design": {"channel": "Ge", "host": "Si", "guest": "P", "share": 0.5, "nitrogen": 0}, "what": "one periodic stack of amorphous P₂Si₂O₉ and Ge(001), with two interfaces", "formula": "Ge88O115P22Si22", "method": "A stack is periodic, with two abrupt interfaces on Ge(001), and has no native oxide, interlayer, hydrogen or fixed charge. The insulator has just enough extra anions to take the electrons of the faces' cut bonds. The insulator was melted and quenched between the faces by the learned potential PET-MAD, with every mass set to 25 u, under restraints that keep the channel whole, its back bonds free of anions, the anions apart and the film unpolarised. Then r²SCAN relaxed it for up to about eight steps at one k-point, with the channel's inner planes held, and lined up the two sides by the potentials at their atoms. The insulator's edges are medians over 6 cells of the glass alone, which PET-MAD quenched and r²SCAN relaxed. They are from PBE0 with 1/ε∞ of exact exchange, in one snapshot of PET-MAD's zero-point and 300 K vibrations. The channel's edges are HSE06's at r²SCAN's lattice, with the valence edge raised as spin–orbit coupling raises r²SCAN's. The code is our DFT code, but for the channel's lattice and spin–orbit shift and the glass's ε∞, which are VASP's.", "check_against_measurements": {"summary": "This method failed its check, against internal photoemission from one group on 12 channels and photoemission from seven groups on silicon. Between channels, a change in the insulator's conduction edge over the channel's valence edge was 0.68 eV off (root mean square), where 0.5 was allowed and predicting no change gives 0.70. A change of insulator was 0.69 eV off for electrons, against 0.64, and 0.87 for holes, against 0.92. Without silica, both were about twice as far off as predicting no change. Against internal photoemission, the conduction edges of insulators other than silica lay 0.5 eV too low on silicon, on average, and 0.5 eV too high on germanium. Barriers for holes were 0.7 eV too high on average, and Al₂O₃'s and HfO₂'s on silicon 0.9 to 2.3 eV too high. Nine of the alloy channels weren't compared, SiGe among them. The channel's gap, which the barrier for electrons subtracts, is unchecked, as are the density, the permittivity and the bonds.", "properties": {}}, "caveats": ["The potential feels no long-range field, and it sets where the ions near the interface end up, and so the interface's dipole. Melting eight pairs again in r²SCAN moved their mean barriers by up to 0.7 eV, and the standard errors leave that out.", "A stack has a gap if r²SCAN gives it over 0.3 eV at its one k-point. The others are averaged in, and the mean is unsound if they are the majority.", "By our own rule, a cell is partly crystallised if its cations' strongest Bragg peak is over half a perfect crystal's. Glassy ones have 0.15 to 0.4 of it, and some lie between.", "The hybrid's gaps of these glasses can miss those of real films by about 2 eV either way. Silica's is 9.9 eV against a measured 8.9 (Afanas'ev and Stesmans, 2000)."], "this_stack": {"electron_barrier_ev": 3.285, "hole_barrier_ev": 5.3, "r2scan_gap_at_one_k_point_ev": 0.729}, "mean_of_all_stacks": {"electron_barrier_ev": 4.149, "hole_barrier_ev": 4.437, "percent_with_a_gap": 70.0}, "partly_crystallised": false, "strongest_bragg_peak_of_the_cations": 0.228, "mean_atom_of_the_channel_faces": {"bonds_to_insulator_anions": 2.125, "bonds_to_insulator_cations": 0.062, "bonds_along_the_face": 0.0, "share_with_under_four_bonds": 0.0}, "largest_force_left_ev_angstrom": 0.103, "quench_ps": 13.8, "structure_from_learned_potential": {"lattice_angstrom": [[11.361, 0.0, 0.0], [0.0, 11.361, 0.0], [0.0, 0.0, 34.337]], "sites_fractional": [["Ge", 0.0031, 0.9649, 0.4142], ["Ge", 0.2397, 0.2635, 0.4118], ["Ge", 0.9836, 0.482, 0.4138], ["Ge", 0.2825, 0.7441, 0.398], ["Ge", 0.4709, 0.9666, 0.4136], ["Ge", 0.7887, 0.2612, 0.4116], ["Ge", 0.5489, 0.42, 0.4385], ["Ge", 0.7796, 0.7668, 0.4212], ["Ge", 0.1256, 0.3876, 0.369], ["Ge", 0.3754, 0.1277, 0.3755], ["Ge", 0.135, 0.868, 0.3675], ["Ge", 0.411, 0.5947, 0.3721], ["Ge", 0.6346, 0.3709, 0.3742], ["Ge", 0.893, 0.1147, 0.3741], ["Ge", 0.6304, 0.8694, 0.3768], ["Ge", 0.8742, 0.6259, 0.375], ["Ge", 0.0035, 0.2501, 0.3313], ["Ge", 0.2525, 0.0069, 0.3307], ["Ge", 0.9978, 0.7476, 0.3309], ["Ge", 0.258, 0.5086, 0.3301], ["Ge", 0.5006, 0.2504, 0.3331], ["Ge", 0.7519, 0.0, 0.334], ["Ge", 0.504, 0.748, 0.3318], ["Ge", 0.7493, 0.5047, 0.3325], ["Ge", 0.125, 0.125, 0.2895], ["Ge", 0.375, 0.375, 0.2895], ["Ge", 0.125, 0.625, 0.2895], ["Ge", 0.375, 0.875, 0.2895], ["Ge", 0.625, 0.125, 0.2895], ["Ge", 0.875, 0.375, 0.2895], ["Ge", 0.625, 0.625, 0.2895], ["Ge", 0.875, 0.875, 0.2895], ["Ge", 0.0, 0.0, 0.2481], ["Ge", 0.25, 0.25, 0.2481], ["Ge", 0.0, 0.5, 0.2481], ["Ge", 0.25, 0.75, 0.2481], ["Ge", 0.5, 0.0, 0.2481], ["Ge", 0.75, 0.25, 0.2481], ["Ge", 0.5, 0.5, 0.2481], ["Ge", 0.75, 0.75, 0.2481], ["Ge", 0.125, 0.375, 0.2068], ["Ge", 0.375, 0.125, 0.2068], ["Ge", 0.125, 0.875, 0.2068], ["Ge", 0.375, 0.625, 0.2068], ["Ge", 0.625, 0.375, 0.2068], ["Ge", 0.875, 0.125, 0.2068], ["Ge", 0.625, 0.875, 0.2068], ["Ge", 0.875, 0.625, 0.2068], ["Ge", 0.0, 0.25, 0.1654], ["Ge", 0.25, 0.0, 0.1654], ["Ge", 0.0, 0.75, 0.1654], ["Ge", 0.25, 0.5, 0.1654], ["Ge", 0.5, 0.25, 0.1654], ["Ge", 0.75, 0.0, 0.1654], ["Ge", 0.5, 0.75, 0.1654], ["Ge", 0.75, 0.5, 0.1654], ["Ge", 0.125, 0.125, 0.1241], ["Ge", 0.375, 0.375, 0.1241], ["Ge", 0.125, 0.625, 0.1241], ["Ge", 0.375, 0.875, 0.1241], ["Ge", 0.625, 0.125, 0.1241], ["Ge", 0.875, 0.375, 0.1241], ["Ge", 0.625, 0.625, 0.1241], ["Ge", 0.875, 0.875, 0.1241], ["Ge", 0.0048, 0.9983, 0.0815], ["Ge", 0.2482, 0.2564, 0.0821], ["Ge", 0.007, 0.4945, 0.0832], ["Ge", 0.2572, 0.7468, 0.0816], ["Ge", 0.4975, 0.0063, 0.0815], ["Ge", 0.7505, 0.2464, 0.0801], ["Ge", 0.5013, 0.4938, 0.0821], ["Ge", 0.7532, 0.7499, 0.0845], ["Ge", 0.1379, 0.3899, 0.0369], ["Ge", 0.372, 0.1359, 0.0409], ["Ge", 0.1393, 0.8799, 0.0402], ["Ge", 0.3606, 0.6011, 0.04], ["Ge", 0.6279, 0.372, 0.0381], ["Ge", 0.8789, 0.1201, 0.0383], ["Ge", 0.6298, 0.8782, 0.0441], ["Ge", 0.8762, 0.6155, 0.0466], ["Ge", 0.0275, 0.2344, 0.0019], ["Ge", 0.2373, 0.0314, 0.9965], ["Ge", 0.9973, 0.7525, 0.0085], ["Ge", 0.2577, 0.4782, 0.9725], ["Ge", 0.4702, 0.2779, 0.9959], ["Ge", 0.7857, 0.9575, 0.9987], ["Ge", 0.5244, 0.7161, 0.0144], ["Ge", 0.7401, 0.5192, 0.9966], ["Si", 0.5567, 0.0855, 0.8602], ["O", 0.2627, 0.4366, 0.7314], ["O", 0.414, 0.0875, 0.524], ["O", 0.3019, 0.2107, 0.7132], ["Si", 0.3979, 0.477, 0.6354], ["O", 0.2821, 0.0526, 0.466], ["O", 0.0657, 0.9874, 0.4624], ["O", 0.1394, 0.9492, 0.6331], ["P", 0.3137, 0.3698, 0.5655], ["O", 0.0225, 0.543, 0.4594], ["O", 0.0388, 0.8948, 0.9268], ["O", 0.6944, 0.5565, 0.7964], ["O", 0.8896, 0.8715, 0.4307], ["O", 0.4494, 0.7896, 0.6449], ["O", 0.5799, 0.4152, 0.886], ["Si", 0.1606, 0.8996, 0.6764], ["P", 0.5426, 0.7208, 0.7312], ["P", 0.0464, 0.3537, 0.9233], ["P", 0.6387, 0.2676, 0.4818], ["P", 0.5104, 0.0859, 0.6426], ["O", 0.8956, 0.8284, 0.5178], ["Si", 0.3179, 0.7365, 0.6383], ["Si", 0.6681, 0.2806, 0.7338], ["O", 0.1178, 0.3141, 0.6853], ["O", 0.9699, 0.301, 0.956], ["O", 0.8702, 0.5576, 0.9668], ["P", 0.9857, 0.4812, 0.7633], ["O", 0.3958, 0.7644, 0.9018], ["Si", 0.3269, 0.4417, 0.4825], ["O", 0.3326, 0.3788, 0.6617], ["O", 0.5527, 0.2191, 0.7509], ["P", 0.9917, 0.3065, 0.702], ["O", 0.4909, 0.0025, 0.4642], ["O", 0.5414, 0.0718, 0.8138], ["O", 0.3479, 0.8774, 0.5081], ["O", 0.4171, 0.0417, 0.7468], ["Si", 0.3342, 0.0728, 0.7099], ["O", 0.6672, 0.4052, 0.474], ["O", 0.1292, 0.151, 0.5096], ["Si", 0.4289, 0.078, 0.9331], ["O", 0.0281, 0.8701, 0.6938], ["O", 0.168, 0.2563, 0.8295], ["O", 0.3756, 0.8001, 0.8176], ["P", 0.3663, 0.6731, 0.8178], ["O", 0.0976, 0.0492, 0.7775], ["P", 0.9927, 0.0308, 0.8015], ["O", 0.0362, 0.2722, 0.887], ["O", 0.9074, 0.464, 0.8003], ["O", 0.5872, 0.5942, 0.7197], ["O", 0.5454, 0.9956, 0.9459], ["O", 0.0032, 0.3486, 0.7463], ["O", 0.1014, 0.7315, 0.4987], ["O", 0.9719, 0.164, 0.7088], ["O", 0.7687, 0.5517, 0.8975], ["O", 0.3677, 0.8532, 0.4218], ["Si", 0.29, 0.6684, 0.8987], ["Si", 0.1366, 0.6228, 0.4709], ["Si", 0.6262, 0.5078, 0.684], ["O", 0.1723, 0.091, 0.881], ["O", 0.984, 0.653, 0.5573], ["O", 0.4694, 0.0688, 0.5998], ["O", 0.3302, 0.2367, 0.5764], ["O", 0.4007, 0.048, 0.668], ["P", 0.8642, 0.1048, 0.7298], ["O", 0.2326, 0.7781, 0.6735], ["Si", 0.8905, 0.5705, 0.9208], ["O", 0.0768, 0.7031, 0.965], ["O", 0.8506, 0.975, 0.7138], ["O", 0.7679, 0.6697, 0.5444], ["Si", 0.6454, 0.5046, 0.9163], ["O", 0.4924, 0.6068, 0.8136], ["O", 0.6317, 0.814, 0.9196], ["O", 0.3552, 0.1973, 0.7975], ["O", 0.416, 0.735, 0.7308], ["O", 0.5216, 0.2677, 0.4548], ["Si", 0.5094, 0.738, 0.9287], ["O", 0.1054, 0.5038, 0.7834], ["O", 0.4628, 0.7739, 0.9711], ["Si", 0.1869, 0.9064, 0.5905], ["O", 0.3668, 0.3807, 0.5236], ["P", 0.3064, 0.2848, 0.8287], ["O", 0.841, 0.4848, 0.5787], ["O", 0.2196, 0.9914, 0.7058], ["O", 0.6068, 0.81, 0.7029], ["O", 0.4665, 0.2048, 0.9499], ["O", 0.2757, 0.3419, 0.454], ["O", 0.2979, 0.6163, 0.7829], ["O", 0.7469, 0.3448, 0.7662], ["Si", 0.0207, 0.7753, 0.5334], ["O", 0.6244, 0.2094, 0.8695], ["O", 0.563, 0.1976, 0.6536], ["O", 0.8422, 0.7704, 0.6811], ["O", 0.413, 0.43, 0.5913], ["O", 0.672, 0.8585, 0.5198], ["O", 0.1845, 0.6751, 0.4307], ["O", 0.8848, 0.9535, 0.6404], ["O", 0.304, 0.4041, 0.8065], ["Si", 0.3664, 0.1028, 0.5681], ["Si", 0.4706, 0.1348, 0.7782], ["O", 0.7449, 0.5777, 0.666], ["O", 0.2972, 0.5722, 0.9328], ["O", 0.1726, 0.373, 0.9359], ["O", 0.7521, 0.1702, 0.7176], ["O", 0.6464, 0.3793, 0.701], ["P", 0.9049, 0.8998, 0.6781], ["O", 0.4393, 0.0698, 0.8859], ["O", 0.7648, 0.7123, 0.4716], ["O", 0.9891, 0.4687, 0.9084], ["O", 0.8971, 0.3577, 0.6795], ["O", 0.4393, 0.5042, 0.4612], ["Si", 0.7672, 0.4346, 0.8013], ["O", 0.1267, 0.1325, 0.9812], ["O", 0.6539, 0.9948, 0.8805], ["O", 0.3096, 0.6122, 0.8546], ["O", 0.6728, 0.764, 0.6333], ["O", 0.5492, 0.6061, 0.9203], ["P", 0.6191, 0.665, 0.8097], ["O", 0.1963, 0.416, 0.5723], ["O", 0.1606, 0.7277, 0.8981], ["O", 0.316, 0.0156, 0.9519], ["O", 0.6606, 0.7322, 0.8426], ["O", 0.2571, 0.0174, 0.5743], ["O", 0.748, 0.3697, 0.843], ["Si", 0.2445, 0.4876, 0.7746], ["O", 0.5962, 0.9762, 0.6488], ["P", 0.6506, 0.9472, 0.9226], ["O", 0.8822, 0.8414, 0.9896], ["O", 0.8895, 0.3676, 0.4291], ["O", 0.5467, 0.3462, 0.8161], ["O", 0.2329, 0.5423, 0.4925], ["O", 0.6519, 0.6485, 0.9938], ["Si", 0.5724, 0.8395, 0.6576], ["O", 0.9344, 0.9244, 0.8148], ["P", 0.7677, 0.7776, 0.5122], ["O", 0.3911, 0.4043, 0.981], ["P", 0.3835, 0.9912, 0.4927], ["P", 0.6154, 0.3348, 0.8521], ["O", 0.7327, 0.1986, 0.4561], ["O", 0.9445, 0.5648, 0.7343], ["O", 0.3227, 0.5965, 0.6371], ["P", 0.1001, 0.1743, 0.8601], ["O", 0.5298, 0.507, 0.6506], ["O", 0.9899, 0.133, 0.8363], ["O", 0.6731, 0.436, 0.956], ["O", 0.0813, 0.8684, 0.5618], ["P", 0.1479, 0.0945, 0.4722], ["O", 0.13, 0.1678, 0.4332], ["O", 0.8773, 0.1032, 0.7733], ["O", 0.6284, 0.227, 0.5217], ["P", 0.8628, 0.6075, 0.5711], ["O", 0.3611, 0.2886, 0.8668], ["O", 0.6114, 0.7428, 0.7706], ["O", 0.9473, 0.6953, 0.9071], ["O", 0.8629, 0.6829, 0.6138], ["Si", 0.2568, 0.3358, 0.6981], ["P", 0.0548, 0.7682, 0.9244], ["O", 0.7606, 0.9818, 0.945], ["O", 0.2697, 0.792, 0.5982], ["P", 0.7801, 0.6959, 0.6484]]}, "structure_after_r2scan": {"lattice_angstrom": [[11.361, 0.0, 0.0], [0.0, 11.361, 0.0], [0.0, 0.0, 34.337]], "sites_fractional": [["Ge", 0.9981, 0.9575, 0.4116], ["Ge", 0.2421, 0.2573, 0.4103], ["Ge", 0.9851, 0.4759, 0.4123], ["Ge", 0.2812, 0.7393, 0.3982], ["Ge", 0.4697, 0.9631, 0.4134], ["Ge", 0.7935, 0.2532, 0.4102], ["Ge", 0.5596, 0.4088, 0.441], ["Ge", 0.7757, 0.762, 0.415], ["Ge", 0.1291, 0.3839, 0.3686], ["Ge", 0.3759, 0.1227, 0.3755], ["Ge", 0.1362, 0.8632, 0.367], ["Ge", 0.4106, 0.5894, 0.3733], ["Ge", 0.6378, 0.3654, 0.3748], ["Ge", 0.895, 0.1096, 0.372], ["Ge", 0.6266, 0.8684, 0.3751], ["Ge", 0.8771, 0.6198, 0.3735], ["Ge", 0.0036, 0.2495, 0.3303], ["Ge", 0.2513, 0.0049, 0.3301], ["Ge", 0.9974, 0.7462, 0.3298], ["Ge", 0.259, 0.5089, 0.3296], ["Ge", 0.5, 0.2487, 0.3331], ["Ge", 0.7504, 0.9985, 0.3324], ["Ge", 0.4984, 0.7438, 0.3315], ["Ge", 0.7481, 0.5014, 0.3318], ["Ge", 0.125, 0.125, 0.2895], ["Ge", 0.375, 0.375, 0.2895], ["Ge", 0.125, 0.625, 0.2895], ["Ge", 0.375, 0.875, 0.2895], ["Ge", 0.625, 0.125, 0.2895], ["Ge", 0.875, 0.375, 0.2895], ["Ge", 0.625, 0.625, 0.2895], ["Ge", 0.875, 0.875, 0.2895], ["Ge", 0.0, 0.0, 0.2481], ["Ge", 0.25, 0.25, 0.2481], ["Ge", 0.0, 0.5, 0.2481], ["Ge", 0.25, 0.75, 0.2481], ["Ge", 0.5, 0.0, 0.2481], ["Ge", 0.75, 0.25, 0.2481], ["Ge", 0.5, 0.5, 0.2481], ["Ge", 0.75, 0.75, 0.2481], ["Ge", 0.125, 0.375, 0.2068], ["Ge", 0.375, 0.125, 0.2068], ["Ge", 0.125, 0.875, 0.2068], ["Ge", 0.375, 0.625, 0.2068], ["Ge", 0.625, 0.375, 0.2068], ["Ge", 0.875, 0.125, 0.2068], ["Ge", 0.625, 0.875, 0.2068], ["Ge", 0.875, 0.625, 0.2068], ["Ge", 0.0, 0.25, 0.1654], ["Ge", 0.25, 0.0, 0.1654], ["Ge", 0.0, 0.75, 0.1654], ["Ge", 0.25, 0.5, 0.1654], ["Ge", 0.5, 0.25, 0.1654], ["Ge", 0.75, 0.0, 0.1654], ["Ge", 0.5, 0.75, 0.1654], ["Ge", 0.75, 0.5, 0.1654], ["Ge", 0.125, 0.125, 0.1241], ["Ge", 0.375, 0.375, 0.1241], ["Ge", 0.125, 0.625, 0.1241], ["Ge", 0.375, 0.875, 0.1241], ["Ge", 0.625, 0.125, 0.1241], ["Ge", 0.875, 0.375, 0.1241], ["Ge", 0.625, 0.625, 0.1241], ["Ge", 0.875, 0.875, 0.1241], ["Ge", 0.001, 0.9983, 0.0818], ["Ge", 0.2417, 0.2619, 0.0819], ["Ge", 0.0001, 0.501, 0.0821], ["Ge", 0.2504, 0.751, 0.0826], ["Ge", 0.4952, 0.0078, 0.0825], ["Ge", 0.7475, 0.2477, 0.0812], ["Ge", 0.5011, 0.4911, 0.0825], ["Ge", 0.7522, 0.7515, 0.0841], ["Ge", 0.1246, 0.3907, 0.0346], ["Ge", 0.3646, 0.1347, 0.0427], ["Ge", 0.1276, 0.8737, 0.0398], ["Ge", 0.3715, 0.6175, 0.0438], ["Ge", 0.6204, 0.3651, 0.0377], ["Ge", 0.8725, 0.1221, 0.0394], ["Ge", 0.6274, 0.8835, 0.0443], ["Ge", 0.8615, 0.6119, 0.0435], ["Ge", 0.0155, 0.2317, 0.0013], ["Ge", 0.2256, 0.0298, 0.0015], ["Ge", 0.9777, 0.7548, 0.0079], ["Ge", 0.2719, 0.5074, 0.9897], ["Ge", 0.4569, 0.2741, 0.9968], ["Ge", 0.7729, 0.9677, 0.9984], ["Ge", 0.5282, 0.7241, 0.0138], ["Ge", 0.7213, 0.509, 0.9954], ["Si", 0.5168, 0.0807, 0.8609], ["O", 0.2268, 0.4123, 0.7361], ["O", 0.3935, 0.0834, 0.5238], ["O", 0.2578, 0.1932, 0.7105], ["Si", 0.3616, 0.4655, 0.6364], ["O", 0.2723, 0.0409, 0.4636], ["O", 0.0539, 0.9883, 0.4604], ["O", 0.1044, 0.94, 0.6308], ["P", 0.2889, 0.3613, 0.564], ["O", 0.0248, 0.5352, 0.4582], ["O", 0.961, 0.8557, 0.9126], ["O", 0.6551, 0.5534, 0.7958], ["O", 0.8818, 0.8676, 0.428], ["O", 0.3987, 0.7838, 0.6426], ["O", 0.5344, 0.4139, 0.8859], ["Si", 0.1187, 0.8846, 0.6736], ["P", 0.5028, 0.6941, 0.7289], ["P", 0.0007, 0.3097, 0.9183], ["P", 0.648, 0.2471, 0.4811], ["P", 0.473, 0.0736, 0.6435], ["O", 0.8797, 0.8102, 0.5103], ["Si", 0.2719, 0.7217, 0.6353], ["Si", 0.6251, 0.2696, 0.7332], ["O", 0.0786, 0.3086, 0.6854], ["O", 0.9377, 0.2661, 0.956], ["O", 0.8498, 0.5217, 0.9637], ["P", 0.9363, 0.4731, 0.7606], ["O", 0.3639, 0.7616, 0.9051], ["Si", 0.3315, 0.4349, 0.4819], ["O", 0.2946, 0.3734, 0.6645], ["O", 0.5096, 0.2085, 0.7507], ["P", 0.9501, 0.298, 0.6997], ["O", 0.4826, 0.9996, 0.4648], ["O", 0.4935, 0.0658, 0.8146], ["O", 0.3408, 0.8717, 0.5081], ["O", 0.375, 0.0293, 0.7462], ["Si", 0.2925, 0.0563, 0.7088], ["O", 0.677, 0.3855, 0.4766], ["O", 0.1283, 0.1429, 0.5088], ["Si", 0.4056, 0.072, 0.936], ["O", 0.984, 0.8607, 0.69], ["O", 0.1219, 0.2162, 0.8328], ["O", 0.3288, 0.7817, 0.8204], ["P", 0.327, 0.6545, 0.8232], ["O", 0.0737, 0.057, 0.771], ["P", 0.9745, 0.0054, 0.7923], ["O", 0.9787, 0.205, 0.8877], ["O", 0.8641, 0.4529, 0.7987], ["O", 0.5841, 0.5876, 0.7179], ["O", 0.5276, 0.9968, 0.9478], ["O", 0.956, 0.3394, 0.7442], ["O", 0.095, 0.7138, 0.5025], ["O", 0.9303, 0.1552, 0.7055], ["O", 0.7298, 0.5411, 0.897], ["O", 0.3688, 0.8484, 0.4212], ["Si", 0.2617, 0.6609, 0.9047], ["Si", 0.1355, 0.6176, 0.4705], ["Si", 0.599, 0.495, 0.6819], ["O", 0.1401, 0.0442, 0.8807], ["O", 0.956, 0.6496, 0.5579], ["O", 0.4371, 0.07, 0.6001], ["O", 0.2894, 0.227, 0.5743], ["O", 0.361, 0.0323, 0.6671], ["P", 0.8253, 0.0924, 0.7271], ["O", 0.1838, 0.7593, 0.6704], ["Si", 0.858, 0.5271, 0.917], ["O", 0.0416, 0.7038, 0.9627], ["O", 0.8064, 0.9674, 0.7081], ["O", 0.7457, 0.6556, 0.5364], ["Si", 0.6066, 0.4983, 0.9166], ["O", 0.4558, 0.5954, 0.8171], ["O", 0.6035, 0.8156, 0.9172], ["O", 0.3071, 0.1909, 0.7939], ["O", 0.3779, 0.6697, 0.7253], ["O", 0.5314, 0.2529, 0.454], ["Si", 0.4838, 0.7392, 0.9291], ["O", 0.058, 0.5042, 0.7776], ["O", 0.4494, 0.7753, 0.9726], ["Si", 0.1522, 0.8982, 0.588], ["O", 0.3541, 0.3705, 0.5242], ["P", 0.2545, 0.2596, 0.8296], ["O", 0.8141, 0.4796, 0.5772], ["O", 0.1817, 0.9699, 0.7043], ["O", 0.5465, 0.801, 0.7032], ["O", 0.4413, 0.2015, 0.9506], ["O", 0.2893, 0.3368, 0.4514], ["O", 0.2583, 0.5926, 0.7893], ["O", 0.6993, 0.3378, 0.7658], ["Si", 0.9993, 0.7641, 0.5312], ["O", 0.5768, 0.2088, 0.8684], ["O", 0.5264, 0.1811, 0.6582], ["O", 0.7967, 0.7602, 0.6772], ["O", 0.3853, 0.4095, 0.5939], ["O", 0.6581, 0.8503, 0.5131], ["O", 0.1774, 0.6883, 0.4329], ["O", 0.8445, 0.9393, 0.635], ["O", 0.2298, 0.3842, 0.8127], ["Si", 0.336, 0.0956, 0.5665], ["Si", 0.425, 0.1251, 0.7776], ["O", 0.7138, 0.5594, 0.6592], ["O", 0.2643, 0.5758, 0.9422], ["O", 0.1232, 0.3461, 0.9232], ["O", 0.712, 0.1599, 0.7187], ["O", 0.6108, 0.3658, 0.699], ["P", 0.8618, 0.8891, 0.6732], ["O", 0.4071, 0.0556, 0.8889], ["O", 0.7463, 0.702, 0.4644], ["O", 0.9164, 0.4044, 0.9003], ["O", 0.8584, 0.3483, 0.6759], ["O", 0.4537, 0.4922, 0.4664], ["Si", 0.7226, 0.4285, 0.8005], ["O", 0.115, 0.1254, 0.9839], ["O", 0.6246, 0.9992, 0.8803], ["O", 0.2843, 0.5944, 0.8617], ["O", 0.6199, 0.7439, 0.6338], ["O", 0.5174, 0.6059, 0.9207], ["P", 0.5769, 0.6593, 0.8093], ["O", 0.1753, 0.4184, 0.5684], ["O", 0.1359, 0.7239, 0.8987], ["O", 0.2989, 0.0051, 0.9564], ["O", 0.6224, 0.7342, 0.8397], ["O", 0.2332, 0.0035, 0.5737], ["O", 0.6998, 0.366, 0.8421], ["Si", 0.1968, 0.4706, 0.7776], ["O", 0.5554, 0.9608, 0.6478], ["P", 0.6277, 0.9479, 0.9223], ["O", 0.8723, 0.8553, 0.9906], ["O", 0.8916, 0.3615, 0.4277], ["O", 0.4969, 0.3474, 0.8155], ["O", 0.2389, 0.5384, 0.4889], ["O", 0.6443, 0.6464, 0.9906], ["Si", 0.5227, 0.8259, 0.6569], ["O", 0.9335, 0.8843, 0.7936], ["P", 0.7498, 0.7656, 0.5047], ["O", 0.3814, 0.4017, 0.982], ["P", 0.3731, 0.9853, 0.4916], ["P", 0.5661, 0.3344, 0.8514], ["O", 0.7425, 0.1832, 0.4542], ["O", 0.886, 0.5516, 0.7317], ["O", 0.284, 0.5827, 0.6339], ["P", 0.0594, 0.1231, 0.8614], ["O", 0.4904, 0.5022, 0.6528], ["O", 0.9596, 0.0712, 0.8342], ["O", 0.6347, 0.4305, 0.9561], ["O", 0.0468, 0.8683, 0.5584], ["P", 0.1411, 0.0904, 0.4704], ["O", 0.1273, 0.1699, 0.4331], ["O", 0.8477, 0.0815, 0.77], ["O", 0.6373, 0.1983, 0.52], ["P", 0.8323, 0.6012, 0.5671], ["O", 0.3232, 0.2577, 0.8652], ["O", 0.555, 0.7311, 0.7696], ["O", 0.941, 0.6339, 0.9024], ["O", 0.8126, 0.6847, 0.608], ["Si", 0.2174, 0.3232, 0.6995], ["P", 0.0139, 0.7413, 0.9193], ["O", 0.7404, 0.9778, 0.9436], ["O", 0.2234, 0.7759, 0.5952], ["P", 0.7366, 0.6841, 0.6442]]}, "definitions": "The barrier for holes is the channel's valence edge less the insulator's, and that for electrons is the insulator's conduction edge less the channel's. By our own rule, the glass's valence edge passes over one filled level for every 20 anions, which in oxides usually puts it 0.2 to 0.7 eV under the highest, and with nitrogen can put it further. Its conduction edge passes over up to as many empty levels that are spread over fewer than ten atoms.", "run_times": ["r²SCAN and HSE06 on the channel's crystal in our DFT code (8 atoms): 44 s on 16 vCPUs (Intel Xeon).", "melt, quench and vibrations of the glass with PET-MAD, 6 runs (117 atoms): 1,514 to 3,008 s each on 4 vCPUs (AMD EPYC, Intel Xeon).", "r²SCAN relaxation of the glass in our DFT code, 6 runs (117 atoms): 183 to 1,057 s each on 16 vCPUs (AMD EPYC).", "levels of the glass in our DFT code, once with HSE06 and twice with dielectric-dependent PBE0, 6 runs (117 atoms): 254 to 480 s each on 16 vCPUs (AMD EPYC).", "melt and quench of the insulator on the channel with PET-MAD, 10 runs (247 atoms): 1,294 to 3,708 s each on 16 vCPUs (AMD EPYC).", "r²SCAN relaxation of the stack in our DFT code, 10 runs (247 atoms): 324 to 929 s each on 16 vCPUs (AMD EPYC, Intel Xeon)."]}